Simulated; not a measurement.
{"property": "energy of a planar fault", "host": "GaAs", "host_structure": "zinc-blende", "fault": "antiphase boundary on (1 1 0)", "condition": "+2% of biaxial strain", "series": ["The antiphase boundary on (1 1 0) in zinc-blende GaAs, by biaxial strain"], "definition": "The energy is the excess over the perfect crystal, for each unit of the fault's area. The two elements change places across the boundary, so that as built like atoms bond, as many of each. As it relaxed, its two sides moved 0.3 Å sideways from the ideal structure's. The strain lies in the fault's plane, and the crystal is free along the normal.", "method": "r²SCAN, with plane waves and PAW, in a periodic cell of 60 atoms with no vacuum, and two boundaries in its 60 Å. Its structure was searched for in the unstrained neutral crystal. The learned potential PET-MAD relaxed 4 shaken starts, and 4 in cells doubled in the plane. r²SCAN relaxed the ideal structure, the potential's lowest and a shake of the best, with the atoms and the cell's third vector free. No atom was added or removed. The best was then shaken and relaxed again with the biaxial strain, so a quite different form that this favours would be missed. The plane waves faded out smoothly about a cutoff of 390 eV, with Gaussian smearing of 0.01 eV, and energies are taken to zero width. It was relaxed on 7×5×1 k-points, and its energy is on 11×8×1. The DFT code's search for lower electronic states ran on each final structure, and included magnetic ones. HSE06, PBEsol and LDA repeated it as single points on r²SCAN's structures, at 300, 300 and 300 eV. The structures were scaled by 0.999 for PBEsol and 0.989 for LDA, which brings the pure host to that functional's own volume. HSE06 took the coarser mesh, and its energies add r²SCAN's change from that to the finer one. TASK gave band edges alone. There is no spin–orbit coupling, and no vibration or temperature. Neighbours are listed out to 2.99 Å, or to 1.22 times the nearest one's distance if that is more.", "known_errors": "Boundaries of this sort haven't been checked against measurements. Cells half as long again moved 14 faults' energies by 1.2 mJ/m² (0.5%) on average, and at most by 9 (2.5%). A search with about three times the starts changed none of 19 boundaries drawn at random. The effect of strain or of carriers hasn't been checked against measurements.", "fault_energy_mJ_per_m2": {"r2SCAN": 455, "HSE06": 464, "PBEsol": 391, "LDA": 402}, "agreement": "The methods agree on the sign. They span 73, or 17% of their mean size.", "band_edges": {"about": "These are one-electron levels of the repeated cell, with no exciton. Each shift is from the perfect crystal's edge, aligned by the atoms' potentials midway between faults, and a narrowing over the gap means that the bands overlap. r²SCAN looked for the edges at the crystal's valleys and along lines of the plane's zone, and the other functionals took its best k-points, which are in the cell's first two reciprocal vectors. A share is a level's within 4 Å of a fault's middle, where 27% of the atoms lie. A level that the fault binds weakly or repels depends on the faults' spacing. A shift away from the gap comes from the repetition, and a lone fault has none. Against 12 measured falls of an exciton's energy at stacking faults, HSE06's narrowing had a median error of 23% (0.03 eV). It was within 15% for six of seven faults in 4H-SiC and 78% too large for the (4,1) fault, and 31 to 52% too small in GaN, ZnO and GaAs. Other boundaries' levels weren't checked. Cells half as long again moved five narrowings by 0.02 eV (14%) on average, and more than doubled 3C-SiC's, which is polar.", "HSE06": {"perfect_gap_eV": 0.939, "narrowing_eV": 0.252, "last_filled_level": {"shift_eV": 0.25, "share_near_a_fault": 0.43, "k_in_the_plane": [0.0, 0.0]}, "first_empty_level": {"shift_eV": -0.002, "share_near_a_fault": 0.26, "k_in_the_plane": [0.0, 0.0]}}, "r2SCAN": {"perfect_gap_eV": 0.563, "narrowing_eV": 0.232, "last_filled_level": {"shift_eV": 0.23, "share_near_a_fault": 0.41, "k_in_the_plane": [0.0, 0.0]}, "first_empty_level": {"shift_eV": -0.002, "share_near_a_fault": 0.26, "k_in_the_plane": [0.0, 0.0]}}, "TASK": {"perfect_gap_eV": 1.237, "narrowing_eV": 0.309, "last_filled_level": {"shift_eV": 0.293, "share_near_a_fault": 0.46, "k_in_the_plane": [0.0, 0.0]}, "first_empty_level": {"shift_eV": -0.016, "share_near_a_fault": 0.26, "k_in_the_plane": [0.0, 0.0]}}, "agreement_on_the_narrowing": "The methods agree on the sign. They span 0.077, or 29% of their mean size."}, "at_the_fault_r2SCAN": {"energy_for_each_cell_of_the_plane_meV": 670.8, "area_of_that_cell_ang2": 23.63, "on_the_coarser_mesh_mJ_per_m2": 454, "expansion_along_the_normal_ang": 0.045, "nearest_inequivalent_atoms": [{"element": "Ga", "height_ang": -5.0, "neighbours_ang": "1 As at 2.457, 1 As at 2.463, 2 As at 2.491", "bader_charge_e": 0.76}, {"element": "As", "height_ang": -4.97, "neighbours_ang": "2 Ga at 2.476, 2 Ga at 2.491", "bader_charge_e": -0.76}, {"element": "As", "height_ang": -3.02, "neighbours_ang": "1 Ga at 2.457, 1 Ga at 2.471, 2 Ga at 2.487", "bader_charge_e": -0.77}, {"element": "Ga", "height_ang": -2.99, "neighbours_ang": "1 As at 2.476, 2 As at 2.487, 1 As at 2.496", "bader_charge_e": 0.76}, {"element": "As", "height_ang": -1.04, "neighbours_ang": "1 As at 2.461, 1 Ga at 2.496, 2 Ga at 2.516", "bader_charge_e": -0.52}, {"element": "Ga", "height_ang": -0.94, "neighbours_ang": "1 Ga at 2.436, 1 As at 2.471, 2 As at 2.516", "bader_charge_e": 0.53}]}, "perfect_crystal_r2SCAN": {"space_group": "F-43m (216)", "unstrained_cell_to_which_the_indices_refer": {"a_ang": 5.668, "b_ang": 5.668, "c_ang": 5.668, "alpha": 90.0, "beta": 90.0, "gamma": 90.0}, "bulk_modulus_at_fixed_shape_and_sites_GPa": 72, "unstrained_gap_eV": 0.96, "stress_xx_yy_zz_GPa_tension_positive": [3.4, 2.7, 0.0], "atoms": [{"element": "Ga", "neighbours_ang": "2 As at 2.467, 2 As at 2.492", "bader_charge_e": 0.76}, {"element": "As", "neighbours_ang": "2 Ga at 2.467, 2 Ga at 2.492", "bader_charge_e": -0.76}]}, "structure_r2SCAN": {"space_group": "Pmma (51)", "cell_ang": [[4.088, 0.0, 0.0], [0.0, 5.781, 0.0], [0.0, 0.0, 59.656]], "atoms_ang": ["Ga 2.044 3.045 0.950", "As 0.000 4.471 0.953", "Ga 0.000 0.154 2.941", "As 2.044 1.580 2.934", "Ga 2.044 3.045 4.917", "As 0.000 4.471 4.929", "Ga 0.000 0.156 6.918", "As 2.044 1.581 6.900", "Ga 2.044 3.047 8.879", "As 0.000 4.471 8.911", "Ga 0.000 0.181 10.888", "As 2.044 1.598 10.864", "Ga 2.044 2.943 12.936", "As 0.000 4.407 12.839", "As 0.000 -0.062 14.921", "Ga 2.044 1.402 14.824", "As 2.044 2.746 16.897", "Ga 0.000 4.163 16.872", "As 0.000 -0.126 18.849", "Ga 2.044 1.298 18.881", "As 2.044 2.764 20.860", "Ga 0.000 4.189 20.843", "As 0.000 -0.126 22.831", "Ga 2.044 1.300 22.843", "As 2.044 2.765 24.826", "Ga 0.000 4.190 24.820", "As 0.000 -0.126 26.807", "Ga 2.044 1.299 26.810", "As 2.044 2.765 28.794", "Ga 0.000 4.190 28.794", "As 0.000 -0.126 30.781", "Ga 2.044 1.299 30.778", "As 2.044 2.765 32.762", "Ga 0.000 4.190 32.769", "As 0.000 -0.126 34.757", "Ga 2.044 1.300 34.745", "As 2.044 2.764 36.728", "Ga 0.000 4.189 36.746", "As 0.000 -0.126 38.739", "Ga 2.044 1.298 38.708", "As 2.044 2.746 40.692", "Ga 0.000 4.163 40.716", "As 0.000 -0.062 42.668", "Ga 2.044 1.402 42.765", "Ga 2.044 2.943 44.652", "As 0.000 4.407 44.749", "Ga 0.000 0.181 46.700", "As 2.044 1.598 46.725", "Ga 2.044 3.047 48.709", "As 0.000 4.471 48.677", "Ga 0.000 0.156 50.671", "As 2.044 1.581 50.688", "Ga 2.044 3.045 52.671", "As 0.000 4.471 52.660", "Ga 0.000 0.154 54.648", "As 2.044 1.580 54.654", "Ga 2.044 3.045 56.638", "As 0.000 4.471 56.635", "Ga 0.000 0.154 58.622", "As 2.044 1.580 58.622"]}, "run_times": ["r²SCAN relaxation of the perfect crystal, in the DFT code (2 atoms): 9 s on 8 vCPUs (AMD EPYC).", "a search of a boundary's structures on the learned potential PET-MAD (60 atoms): 38 s on 16 vCPUs (AMD EPYC).", "r²SCAN relaxation of a fault, with single points of it and of the perfect crystal, in the DFT code (60 atoms): 899 s on 16 vCPUs (AMD EPYC).", "r²SCAN relaxation of a fault under its strain or carriers, with single points of it and of the perfect crystal, in the DFT code (60 atoms): 1,468 s on 16 vCPUs (Intel Xeon).", "HSE06 single points on r²SCAN's structures, in the DFT code (60 atoms): 977 s on 16 vCPUs (AMD EPYC).", "PBEsol search for the perfect crystal's volume, in the DFT code (2 atoms): 3 s on 8 vCPUs (AMD EPYC).", "PBEsol single points on r²SCAN's structures, in the DFT code (60 atoms): 259 s on 16 vCPUs (Intel Xeon).", "LDA search for the perfect crystal's volume, in the DFT code (2 atoms): 4 s on 8 vCPUs (AMD EPYC).", "LDA single points on r²SCAN's structures, in the DFT code (60 atoms): 238 s on 16 vCPUs (Intel Xeon).", "TASK single points on r²SCAN's structures, in the DFT code (60 atoms): 686 s on 16 vCPUs (Intel Xeon)."]}